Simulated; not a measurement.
{"property": "the formation energy and dipole of a step, from a vicinal face", "crystal": "fcc Ir", "terrace": "(111)", "step": "the open step along [11-2]", "vicinal_face": "(132)", "PBEsol_sizes_ang": {"terraces' width": 5.42, "step's period": 4.7, "step's height": 2.21}, "series": ["The open step along [11-2] on Ir(111), by the terraces' width", "The open step along [11-2] between (111) terraces, on the (132) faces of fcc crystals, by the crystal"], "method": "Plane-wave PAW DFT in VASP 6.6.1, in r²SCAN+rVV10, PBEsol, RPBE and LDA, with the dataset Ir (made for PBE), a cutoff of 400 eV and 0.3 eV of first-order Methfessel–Paxton smearing, from which the energies are extrapolated to none. In rVV10, b is 11.95. PBEsol relaxed the atoms, keeping their symmetry, until no force passed 0.006 eV/Å, with rough real-space projectors and 27 k-points in the whole zone. Each method's energy is a single point on that structure, stretched to the method's own bulk lattice, on 140 k-points in PBEsol and as dense a mesh in the others. Each slab's energy includes a small correction for the truncation of its Ewald sum. The runs have no spin. There is no spin–orbit, zero-point or thermal term. No reconstruction was tried, though some real faces and edges have one.", "definitions": "A vicinal face is a regular staircase of terraces and steps, each one layer high. The step's energy is the face's energy less that of its terraces, for each period or length of step, so it includes the steps' interaction at this spacing. The terraces' part is read from a straight line through the energies of relaxed flat slabs of 4 to 12 layers, whose single points have 1681 k-points, at as many Ir atoms for the area projected on the terrace. That fit, and the mean that gives the terrace's work function, weight the thicker slabs more. The dipole is the fall in the work function from the flat terrace's, times the face's area for each period of step and the vacuum's permittivity, and is positive with its positive end outward. Each slab was cut from the bulk crystal with a centre of inversion, so that its two faces are alike, and no atom is held. Lengths are in Å, and atoms are listed from the outermost in. Neighbours are those within 3.25 Å as cut. An atom's move and the mean change in its distances to them are from the slab as cut. Its d centre is the mean energy of its filled d states, relative to the Fermi level.", "known_errors": "This method missed our check against 13 measured step energies, some of which are free energies at high temperature. r²SCAN+rVV10's median error was 17% (PBEsol 11%, LDA 14%, RPBE 41%), within our mark of 20%, but only 61% of clearly different pairs came in the right order, where we asked for 80%. Its eight values on Cu, Ag, Pt and Pb were all within 20%, and two on TiN(100) within 31%. On Nb(110) it was five times the measured value, whose surface probably held oxygen. Its dipoles were 28% under the measured one on Cu(111), and 76% under on Pt(111). In PBEsol tests, steps' energies on Cu(111), Cu(100), Ru(0001), Mo(110) and Ir(111) stayed within ±1.5% in slabs 16 to 24 Å thick. Al's were up to 17% higher at 18 Å than at 24 Å with a denser k-mesh and wider smearing, and their dipoles were up to 3.5 times as large, or of the other sign. From 24 to 36 Å, four of Al's then stayed within ±3%, though their dipoles still moved by 10 to 28%. One on Ir(110) varied by ±9% from 18 to 30 Å, one on Pb(100) by ±10% from 18 to 24 Å, and one on Pb(111) by ±13% from 18 to 36 Å. On wide terraces of Cu and Ag, a k-mesh 1.7 times as dense each way moved them by 1 to 3%. Relaxing in each method moved those on Cu, Ru, Mo and TiN(100) by at most 0.5%. None of 13 steps found a lower structure when shaken in a cell twice as long.", "step_energy_meV_per_period": {"r²SCAN+rVV10": 1467, "PBEsol": 1482, "RPBE": 1218, "LDA": 1528}, "step_energy_meV_per_ang": {"r²SCAN+rVV10": 311.2, "PBEsol": 315.6, "RPBE": 255.9, "LDA": 326.0}, "agreement": "The methods agree on its sign, and their range is 22% of their mean.", "changes_in_PBEsol's_energy_per_period_in_numerical_checks": {"a slab about 13 Å thick in place of 18": "+11 meV (1%)", "a k-mesh about 1.25 times as coarse each way": "-5 meV (0%)", "the two flat slabs of the nearest thicknesses in place of the line through all": "+1 meV (0%)"}, "trial_with_spin": "In r²SCAN+rVV10, on the relaxation's k-mesh and begun with 1 μB on each transition-metal atom, the thinner slab kept no moment over 0.05 μB.", "vicinal_face's_surface_energy_J_per_m2": {"r²SCAN+rVV10": 3.515, "PBEsol": 3.333, "RPBE": 2.604, "LDA": 3.491}, "vicinal_face's_work_function_eV": {"r²SCAN+rVV10": 5.16, "PBEsol": 5.17, "RPBE": 4.92, "LDA": 5.41}, "step_dipole_debye_per_period": {"r²SCAN+rVV10": 0.344, "PBEsol": 0.336, "RPBE": 0.325, "LDA": 0.324}, "change_in_PBEsol's_dipole_on_the_thinner_slab": "-0.027 debye (8%)", "in_PBEsol": {"missing_neighbours_per_period_beyond_the_terraces'": 4.0, "estimate_from_the_terrace's_energy_and_square_roots_of_neighbour_counts_meV_per_period": 1616, "fall_in_the_step's_energy_by_relaxation_meV_per_period": 286, "slab": {"face": "(132)", "atoms": {"Ir": 33}, "thickness_in_the_terrace's_layers": 8.2, "cell_ang": [[4.697, 0.0, 0.0], [-1.566, 5.859, 0.0], [0.0, 0.0, 28.4]], "upper_face's_atoms_that_lack_neighbours": ["Ir at -0.01 2.43 22.22; 6 neighbours; moved by -0.01 -0.08 -0.19; bonds -3.4%; d centre -2.78 eV", "Ir at 2.34 1.26 21.78; 8 neighbours; moved by -0.01 +0.00 -0.11; bonds -1.7%; d centre -3.11 eV", "Ir at -0.01 0.02 21.32; 9 neighbours; moved by -0.01 +0.02 -0.06; bonds -1.4%; d centre -3.28 eV", "Ir at 0.77 4.60 20.88; 10 neighbours; moved by -0.02 +0.00 +0.02; bonds -0.3%; d centre -3.39 eV", "Ir at 3.11 3.40 20.41; 11 neighbours; moved by -0.02 +0.05 +0.06; bonds -0.2%; d centre -3.65 eV"]}}, "terrace's_surface_energy_J_per_m2": {"r²SCAN+rVV10": 2.881, "PBEsol": 2.668, "RPBE": 2.066, "LDA": 2.805}, "terrace's_work_function_eV": {"r²SCAN+rVV10": 5.63, "PBEsol": 5.63, "RPBE": 5.35, "LDA": 5.86}, "bulk_lattices_ang": {"r²SCAN+rVV10": {"a": 3.848}, "PBEsol": {"a": 3.835}, "RPBE": {"a": 3.888}, "LDA": {"a": 3.826}}, "run_times": ["r²SCAN+rVV10 fit of a bulk lattice, in VASP (1 atoms): 113 s on 16 vCPUs (AMD EPYC).", "PBEsol fit of a bulk lattice, in VASP (1 atoms): 34 s on 16 vCPUs (AMD EPYC).", "RPBE fit of a bulk lattice, in VASP (1 atoms): 33 s on 16 vCPUs (AMD EPYC).", "LDA fit of a bulk lattice, in VASP (1 atoms): 56 s on 16 vCPUs (AMD EPYC).", "PBEsol relaxation of a slab, in VASP (33 atoms): 473 s on 32 vCPUs (AMD EPYC).", "r²SCAN+rVV10 single point of a slab, in VASP (33 atoms): 3,671 s on 32 vCPUs (AMD EPYC).", "PBEsol relaxation of a slab, in VASP, 10 runs (4 to 23 atoms): 45 to 435 s each on 16 vCPUs (AMD EPYC, Intel Xeon).", "r²SCAN+rVV10 single point of a slab, in VASP, 10 runs (4 to 23 atoms): 92 to 1,298 s each on 16 vCPUs (AMD EPYC, Intel Xeon).", "PBEsol single point of a slab, in VASP, 2 runs (33 atoms): 753 to 1,380 s each on 32 vCPUs (AMD EPYC).", "PBEsol single point of a slab, in VASP, 14 runs (4 to 23 atoms): 43 to 656 s each on 16 vCPUs (AMD EPYC, Intel Xeon).", "RPBE single point of a slab, in VASP (33 atoms): 1,098 s on 32 vCPUs (AMD EPYC).", "RPBE single point of a slab, in VASP, 10 runs (4 to 12 atoms): 36 to 420 s each on 16 vCPUs (AMD EPYC, Intel Xeon).", "LDA single point of a slab, in VASP (33 atoms): 1,330 s on 32 vCPUs (AMD EPYC).", "LDA single point of a slab, in VASP, 14 runs (4 to 12 atoms): 27 to 483 s each on 16 vCPUs (AMD EPYC, Intel Xeon)."]}